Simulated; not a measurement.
{"formula": "RbScCr2O8", "space_group": "P-3m1", "property": "large polarons", "method": {"name": "r²SCAN, by Fröhlich's model and Feynman's solution of it, from the band masses, the Born charges and the vibrations at Γ", "program": "dft", "known_error": "In our tests on six simple semiconductors and halides, the electrons' coupling lay within 20% of the value that follows from measurements in five (listed by Devreese, arXiv:cond-mat/0004497) and was half of it in CuCl (whose measured phonon we took from memory), and holes, edges of d or f bands and compounds of Pb, Bi or Po weren't tested."}, "notes": ["Masses are in electron masses, at the polar phonons' energy from each band edge, and α is the Fröhlich coupling. The model leaves out short-range forces, which can trap a carrier whatever its α.", "The remaining notes are on the crystal's structure and ground state.", "In a chromate or an alkali metal's vanadate, the gap in r²SCAN can be too wide, as four were by 15 to 23% in our tests."], "caution": "Some of these results are doubtful; see the notes after them.", "structure": {"cell": {"a": 5.569, "c": 7.638}, "sites": [["Rb", "1a", 0, 0, 0], ["Sc", "1b", 0, 0, 0.5], ["Cr", "2d", "1/3", "2/3", 0.2643], ["O", "2d", "1/3", "2/3", 0.0555], ["O", "6i", 0.1713, 0.8287, 0.3342]], "relaxed_in": "r²SCAN", "starting_structure": "a calculated one from the Materials Cloud three-dimensional crystals database, as copied in the data set Massive Atomic Diversity"}, "values": {"electron_frohlich_coupling": null, "electron_polaron_binding_meV": null, "electron_polaron_mass_m_e": null, "hole_frohlich_coupling": null, "hole_polaron_binding_meV": null, "hole_polaron_mass_m_e": null, "mean_longitudinal_polar_phonon_meV": null}, "ground_state": {"method": "r²SCAN", "program": "dft", "energy_above_hull_meV_per_atom": 0, "magnetic_order": "none"}, "notes_on_the_results": {"notes": ["A vibration at Γ is too near zero to tell whether the crystal would distort. It lies at 25i cm⁻¹, and its kinetic energy is 100% O.", "ε∞ is 3.29. What follows is for the undistorted crystal, and leaves out any vibration that stays imaginary with the long wave's own field. By the others, 1/ε∞ − 1/ε₀, as a mean over directions, is 0.192. The longitudinal polar modes that screen most lie between 16 and 128 meV. One mean stands for them only roughly. Of all this, only ε∞ counts as a value.", "Electrons, at Γ: the conductivity mass is 1.7, and α uses ⟨√m⟩² = 1.7, over 2 bands. Summed over the polar modes, α is 4.12, and with a mean phonon of 58 meV the length √(ħ/2mω) is 6.1 Å. The polaron is bound by 254 meV, and its mass is 5.0. The bands' mixing, which is left out, would make the polaron heavier. By direction and band, the masses run from about 0.98 to 4.2 or more, so one mass stands for them only roughly. None of these numbers for the electrons counts as a value, since the crystal may distort.", "Holes, at Γ: the conductivity mass is 2.7, and α uses ⟨√m⟩² = 3.4. Summed over the polar modes, α is 5.70, and with a mean phonon of 57 meV the length √(ħ/2mω) is 4.4 Å. The polaron is bound by 362 meV, and its mass is 66. With the band's anisotropy, the coupling is taken to add to the polaron's mass as α = 7.66 would in a round band. By direction and band, the masses run from about 1.7 to 19 or more, so one mass stands for them only roughly. The polaron's binding and mass are unsure, since so strongly coupled a carrier may well trap itself and hop, which a large polaron's model doesn't describe. Another valley at M, 0.10 eV further from the gap, is left out. None of these numbers for the holes counts as a value, since the crystal may distort."]}, "run_times": {"this_property": ["r²SCAN DFPT Γ-point phonons, permittivity and Born charges with their ground state (12 atoms, 100 k-points, further k-points of its own for the field's response): 32 s on 16 vCPUs (Intel Xeon).", "r²SCAN single point with band energies, 4 runs (12 atoms, 48 k-points): from 5 s (bands at 6 k-points) to 9 s (bands at 12 k-points) on 4 vCPUs (AMD EPYC), summing to 28 s.", "Together these used 10 vCPU-minutes."]}}